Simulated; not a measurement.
{"formula": "Na3MgRu2O6", "space_group": "P-1", "property": "band gap", "method": {"name": "HSE06, without phonons or spin–orbit coupling", "program": "dft", "known_error": "We have no test on such magnets, and in our tests on 44 magnetic insulators of 3d metals HSE06 missed the measured gap by 0.7 eV on average."}, "notes": ["Whether the gap is direct is judged in the zone of the magnetic cell, which is twice as large as the crystal's primitive cell and folds its bands.", "In our tests on eight semiconductors of Ru or Ir, HSE06's gaps were 0.3 eV wider than measured on average, and r²SCAN's were the nearer in six.", "An atomic sphere holds only a third to three quarters of a 4d or 5d ion's spin.", "The remaining notes are on the crystal's structure and ground state.", "r²SCAN can choose the wrong magnetic order, or give one to a crystal that really has none."], "caution": "Some of these results are doubtful; see the notes after them.", "structure": {"cell": {"a": 5.105, "b": 5.108, "c": 5.618, "alpha": 82.86, "beta": 72, "gamma": 63.98}, "sites": [["Na", "1a", 0, 0, 0], ["Na", "2i", 0.3443, 0.3272, 0.0013], ["Mg", "1f", 0.5, 0, 0.5], ["Ru", "2i", 0.1519, 0.6516, 0.5005], ["O", "2i", 0.0948, 0.3312, 0.7249], ["O", "2i", 0.232, 0.9903, 0.3023], ["O", "2i", 0.4248, 0.666, 0.698]], "relaxed_in": "r²SCAN", "starting_structure": "a guess, made by putting other elements into another crystal's structure, and relaxing or resizing it with learned potentials"}, "values": {"band_gap_eV": 1.38, "gap_type": "indirect", "least_direct_gap_eV": 1.42, "sizes_of_the_largest_moments_within_atomic_spheres_μB": {"Ru": 0.31}}, "ground_state": {"method": "r²SCAN", "program": "dft", "energy_above_hull_meV_per_atom": 12, "band_gap_eV": 0.27, "magnetic_order": "antiferromagnetic"}, "notes_on_the_results": {"notes": ["HSE06 can hold up moments and open a false gap in a compound of a 4d or 5d metal that is really a metal, as many ruthenates and molybdates are."]}, "run_times": {"this_property": ["HSE06 single point with band energies, 2 runs (24 atoms, 36 k-points, spin-polarised): 44 s (bands at 9 k-points) and 52 s (bands at 14 k-points) on 16 vCPUs (AMD EPYC)."]}}